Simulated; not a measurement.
{"formula": "HoCoIn5", "space_group": "P4/mmm", "property": "plasma frequency and Fermi velocity", "method": {"name": "r²SCAN", "program": "Our DFT code and BoltzTraP2 26.3.1", "known_error": "In our tests on 28 metals, its plasma frequencies missed the measured ones by 13% in the median and were mostly too high, most of all in the magnets Fe and FeSn, at 1.7 and 2.6 times the measured."}, "notes": ["BoltzTraP2 interpolated the bands from 324 irreducible k-points. The sums over the Fermi surface are at 300 K, without spin–orbit coupling. The plasma frequency is Drude's, unscreened. All electrons are taken to have one mean free path λ, which isn't calculated. Correlations that make electrons heavier are left out.", "The remaining notes are on the crystal's structure and ground state.", "Ho is calculated as trivalent, with its 4f electrons held in the core, so their moment and levels are left out. Its PAW file is pslibrary's, regenerated with an added f projector that was set by agreement with VASP."], "structure": {"cell": {"a": 4.533, "c": 7.42}, "sites": [["Ho", "1a", 0, 0, 0], ["Co", "1b", 0, 0, 0.5], ["In", "1c", 0.5, 0.5, 0], ["In", "4i", 0, 0.5, 0.3067]], "relaxed_in": "r²SCAN", "starting_structure": "a measured one from the Crystallography Open Database"}, "values": {"plasma_frequency_eV": 4.42, "rms_fermi_velocity_1e5_m_per_s": 7.34, "resistivity_times_mean_free_path_1e-16_ohm_m2": 19.1, "lowest_plasma_frequency_eV": 3.5, "highest_plasma_frequency_eV": 4.82, "resistivity_times_mean_free_path_along_best_axis_1e-16_ohm_m2": 16.4, "resistivity_times_mean_free_path_along_worst_axis_1e-16_ohm_m2": 28.8}, "ground_state": {"method": "r²SCAN", "program": "our DFT code", "energy_above_hull_meV_per_atom": 0, "magnetic_order_without_4f_moments": "none"}, "notes_on_the_results": {"notes": ["The plasma frequency is 4.82 eV in the ab plane and 3.50 along c, with a root mean square of 4.42. On their own k-mesh, these sums have 0.30 states per eV and atom at the Fermi level.", "The resistivity times λ is 16.4 × 10⁻¹⁶ Ω m² in the ab plane and 28.8 along c, with a harmonic mean of 19.1."]}, "run_times": {"this_property": ["Our DFT code, r²SCAN single point with band energies, 2 runs (7 atoms, 294 k-points): 13 s (bands at 63 k-points) and 18 s (bands at 144 k-points) on 4 vCPUs (AMD EPYC).", "Our DFT code, r²SCAN single point with band energies, 3 runs (7 atoms, 294 k-points): from 10 s (bands at 324 k-points) to 13 s (bands at 320 k-points) on 16 vCPUs (AMD EPYC), summing to 35 s.", "BoltzTraP2, band interpolation and Boltzmann transport, 3 runs (7 atoms, 5 bands): from 6 s (63 irreducible k-points) to 6 s (324 irreducible k-points) on 4 vCPUs (AMD EPYC), summing to 18 s.", "Together these used 13 vCPU-minutes."]}}